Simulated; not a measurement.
{"formula": "MoO3", "space_group": "Pnma", "property": "relaxed structure and ground state", "method": {"name": "r²SCAN+rVV10", "program": "dft", "in_general": "The crystal is relaxed with density functional theory in a plane-wave PAW code, using r²SCAN+rVV10, with spin. That is r²SCAN, a meta-GGA functional, with the nonlocal rVV10 term for dispersion forces. DFT starts from a learned potential's guess (PET-MAD or PET-OMat) where that lies near the starting structure, and from the starting structure too where the guess goes far. A few collinear magnetic orders are tried wherever a moment survives, and the relaxation keeps the starting symmetry unless such an order lowers it. All this is at 0 K, for perfectly ordered crystals, without zero-point energy, spin–orbit coupling or a Hubbard U."}, "structure": {"cell": {"a": 13.766, "b": 3.677, "c": 3.907}, "sites": [["Mo", "4c", 0.105, 0.25, 0.0779], ["O", "4c", 0.0889, 0.25, 0.5205], ["O", "4c", 0.2256, 0.25, 0.0345], ["O", "4c", 0.4338, 0.25, 0.4999]], "relaxed_in": "r²SCAN+rVV10", "starting_structure": "a measured one from the Crystallography Open Database", "before_relaxation": {"space_group": "Pnma", "cell": {"a": 13.86, "b": 3.697, "c": 3.962}, "sites": [["Mo", "4c", 0.1013, 0.25, 0.085], ["O", "4c", 0.0881, 0.25, 0.5211], ["O", "4c", 0.2212, 0.25, 0.0348], ["O", "4c", 0.4361, 0.25, 0.5019]]}}, "values": {"volume_Å3_per_atom": 12.36, "density_g_per_cm3": 4.83, "formation_energy_eV_per_atom": -2.07, "cohesive_energy_eV_per_atom": 5.71, "band_gap_eV": 2.32, "least_direct_gap_eV": 3.19, "magnetic_order": "none"}, "measured": ["Measured at an unlisted temperature: a = 13.860 Å, b = 3.697 Å and c = 3.962 Å (Sitepu, Powder Diffraction, 2009; COD 9014987). The relaxed volume is 2.6% smaller. In the measured cell, the relaxed fractional coordinates put every atom within 0.07 Å of its measured place."], "notes_on_the_results": {"notes": ["Relaxed MoO₃: space group Pnma, 16 atoms in the primitive cell, 12.36 Å³ per atom, 4.83 g/cm³", "Neighbours: Mo has 6 O (4 at 1.67 to 1.94 and 2 at 2.19 to 2.38 Å) [MoO₆ octahedron, uneven bonds, angles 73 to 105°]. O1 has 2 Mo at 1.74 and 2.19 Å (167° apart). O2 has 1 Mo at 1.67 Å. O3 has 3 Mo (2 at 1.94 and 1 at 2.38 Å, the nearest two 143° apart). The shortest Mo–Mo distance is 3.48 Å.", "The strongest bonds, judged by their lengths, form layers, and the shortest contact between those is O–O at 2.77 Å.", "Formation energy: −2.070 eV per atom, from bcc Mo (space group Im-3m) and O₂ molecules.", "Magnetism: no moments survive from a start with parallel spins.", "Band gap (r²SCAN+rVV10): 2.32 eV, indirect, from the zone-boundary point k = (0, 0.5, 0.5) to Γ. The least direct gap is 3.19 eV, at Γ. Here k is in the reciprocal axes of the conventional cell."]}, "run_times": {"this_calculation": ["r²SCAN+rVV10 single point (16 atoms, 50 k-points, spin-polarised): 26 s on 4 vCPUs (AMD EPYC).", "r²SCAN+rVV10 relaxation, 2 runs (16 atoms): 8 s (196 k-points, 2 steps) and 63 s (50 k-points, 14 steps) on 16 vCPUs (AMD EPYC).", "r²SCAN+rVV10 single point with band energies (16 atoms, 50 k-points, bands at 67 k-points): 5 s on 16 vCPUs (AMD EPYC).", "r²SCAN+rVV10 single point with band energies (16 atoms, 50 k-points, bands at 8 k-points): 26 s on 4 vCPUs (Intel Xeon).", "Together these used 24 vCPU-minutes."]}}